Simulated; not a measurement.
{"formula": "InSbS4", "space_group": "Imma", "property": "Bader charges", "method": {"name": "r²SCAN, with Bader's analysis of the density", "program": "our DFT code", "known_error": "In our tests on over 100 crystals, our DFT code's and VASP's mean charges of an element differed by 0.01 e in the median, and by about 0.3 e at most, in perchlorates, where our DFT code's match a calculation with all the electrons."}, "notes": ["A Bader charge is not an oxidation state: in a salt it's usually smaller, and in an alloy it also counts how the atoms share the space.", "Our own script averages the atoms' charges, and gives any maximum of the density on a bond between two like atoms of a non-metal or metalloid to those atoms.", "The values leave out spin–orbit coupling."], "caution": "The crystal's structure or ground state is in some doubt; see the notes after the results.", "values": {"mean_charges_e": {"In": 1.43, "Sb": 1.72, "S": -0.79}, "mean_basin_volumes_Å3": {"In": 15.1, "Sb": 15.1, "S": 28.4}}, "structure": {"cell": {"a": 7.284, "b": 7.559, "c": 10.475}, "sites": [["In", "4a", 0, 0, 0], ["Sb", "4c", 0.25, 0.25, 0.25], ["S", "8h", 0, 0.0116, 0.2543], ["S", "8i", 0.249, 0.25, 0.0126]], "relaxed_in": "r²SCAN", "starting_structure": "a calculated one from the Alexandria database"}, "ground_state": {"method": "r²SCAN", "program": "our DFT code", "energy_above_hull_meV_per_atom": 73, "magnetic_order": "none"}, "notes_on_the_results": {"notes": ["The remaining notes are on the crystal's structure and ground state.", "In r²SCAN, a gap as narrow as this crystal's is often half the real one, or less."]}, "run_times": {"this_property": ["Our DFT code, r²SCAN single point with Bader charges (12 atoms, 5×5×5 k-mesh): 18 s on 4 vCPUs (AMD EPYC)."]}}